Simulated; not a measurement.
{"formula": "BaZrO3", "space_group": "I4/mcm", "property": "point defect", "of": {"defect": "Nb on Zr's site"}, "method": {"name": "DD-RSH-CAM supercell at one k-point, with the atoms held where r²SCAN left them after a search in PBEsol, and corrected for its size", "program": "VASP 6.6.1, with our DFT code for the band gap and the permittivities, and pydefect 0.10.1 for the correction", "known_error": "Seventeen donors' levels were 0.19 eV from measured ones on average, but the six deeper than 0.1 eV were 0.4 off and the worst 1.7."}, "notes": ["Each charge's spin was chosen in PBEsol, at a k-point that splits degenerate levels, so a higher one may be the true one. Only the nearest neighbours are listed, so longer bonds may be left out.", "The remaining notes are on the crystal's structure and ground state.", "The gap in r²SCAN is typically 20 to 30% too narrow, by our tests."], "caution": "Some of these results are doubtful; see the notes after them.", "structure": {"cell": {"a": 5.946, "c": 8.412}, "sites": [["Ba", "4b", 0, 0.5, 0.25], ["Zr", "4c", 0, 0, 0], ["O", "4a", 0, 0, 0.25], ["O", "8h", 0.2429, 0.7429, 0]], "relaxed_in": "r²SCAN", "starting_structure": "a calculated one from the Materials Project"}, "values": {"host_band_gap_eV": 5.82, "stable_charges": [1, 0, -1, -2], "transition_levels": [{"charges": "+1/0", "above_valence_band_eV": 4.46, "below_conduction_band_eV": 1.37}, {"charges": "0/-1", "above_valence_band_eV": 5.0, "below_conduction_band_eV": 0.82}, {"charges": "-1/-2", "above_valence_band_eV": 5.54, "below_conduction_band_eV": 0.29}]}, "ground_state": {"method": "r²SCAN", "program": "our DFT code", "energy_above_hull_meV_per_atom": 0, "magnetic_order": "none"}, "notes_on_the_results": {"notes": ["Charges from +1 to −3 were calculated, in a supercell of 60 atoms whose images lie 10.3 Å apart. There, at one mean-value k-point, away from Γ, VASP relaxed 16 defect structures with PBEsol, and then, with r²SCAN, the best at each charge that the defect held. A relaxation stops, often at its first step in the second functional, once it is predicted to gain under 4 meV more in the first or 8 meV in the second, and that gain is counted. One that runs out of steps may have up to 50 meV left. The size correction (after Kumagai and Oba) uses a static permittivity of 53.", "VASP then ran DD-RSH-CAM on five of the defect's structures and on the perfect cell, with the atoms held. Those are the states that were stable in r²SCAN or might become so, and the hybrid hasn't tested any other charge. The valence-band top is the perfect cell's highest level, moved by r²SCAN's step from its k-point to the true top, and the gap of 5.8 eV is DD-RSH-CAM's by our DFT code. DD-RSH-CAM's share of exact exchange falls from 100% at short range to 22% at long range, which is the inverse of the crystal's electronic permittivity, and is half way between at 0.3 Å. Where a band edge is made of d levels whose shell isn't full, DD-RSH-CAM's gap can be far too wide: by 1 to 3 eV in the monoxides from MnO to NiO (Liu et al., 2020, J. Phys.: Condens. Matter 32, 015502). In our tests it is 0.7 eV too wide in TiO₂, whose shell is empty, and in LiCoO₂, whose cobalt has no moment, it is 6.5 eV where HSE06 gives 4.2.", "As the Fermi level rises through the gap, the defect's charge goes from +1 to 0, then −1, then −2. (+1/0) lies 4.46 eV above the valence-band top and 1.37 eV below the conduction-band bottom. (0/−1) lies 5.00 eV above the valence-band top and 0.82 eV below the conduction-band bottom. (−1/−2) lies 5.54 eV above the valence-band top and 0.29 eV below the conduction-band bottom.", "Counting from the valence-band top, the study from r²SCAN's energies, in HSE06's gap of 4.7 eV, has (+1/0) at 3.72 eV; (0/−2) unsettled at 4.60 eV. That puts (+1/0) 0.98 eV below HSE06's conduction-band bottom. That study's energy at a charge of 0 isn't plain r²SCAN's, whose self-interaction tends to spread a carrier. The trapped electron's energy is taken from its orbital, as calculated in the same structure without that carrier.", "At a charge of +1, it has 6 O at 2.03 Å, where Zr had 6 O at 2.10 Å. At a charge of 0, with one unpaired electron and 86% of the atoms' spin on one Nb, it has 6 O at 2.03 to 2.11 Å, where Zr had 6 O at 2.10 Å. At a charge of −1, with two unpaired electrons and 87% of the atoms' spin on one Nb, it has 6 O at 2.11 to 2.15 Å, where Zr had 6 O at 2.10 Å. At a charge of −2, with three unpaired electrons and 74% of the atoms' spin on one Nb, it has 6 O at 2.16 Å, where Zr had 6 O at 2.10 Å.", "At a charge of −2, DD-RSH-CAM leaves a force of 1.0 eV/Å, net of any in the perfect cell, on an atom, so that state might gain up to some tenths of an eV by relaxing. With self-interaction taken out, the study in r²SCAN traps an electron 0.98 eV from the conduction-band bottom, at a charge of 0. Methods can differ by half an eV or more on such a carrier, even on one structure.", "Where Nb has a partly filled d or f shell, its levels are less sure, since its structures and spins are r²SCAN's, and a hybrid too can misplace such a shell. That near the conduction-band bottom, and at so high a charge, (−1/−2) may not lie in the gap at all, given the error of the correction for the cell's size."]}, "run_times": {"this_property": ["Our DFT code, r²SCAN DFPT permittivity and Born charges with their ground state (10 atoms, 75 k-points, further k-points of its own for the field's response): 11 s on 4 vCPUs (AMD EPYC).", "Our DFT code, RPA@r²SCAN dielectric matrix at one q-point with its ground state (10 atoms, 4 k-points, 1,334 empty bands, 150 eV screening cutoff): 26 s on 16 vCPUs (AMD EPYC).", "Our DFT code, DD-RSH-CAM single point (10 atoms, 75 k-points): 21 s on 16 vCPUs (AMD EPYC).", "Our DFT code, r²SCAN single point, 2 runs (10 atoms): 7 s (75 k-points) and 11 s (245 k-points) on 4 vCPUs (AMD EPYC).", "Our DFT code, HSE06 single point (10 atoms, 75 k-points): 12 s on 16 vCPUs (AMD EPYC).", "Our DFT code, r²SCAN single point with band energies (10 atoms, 5×5×5 k-mesh, bands at 4 k-points): 5 s on 4 vCPUs (AMD EPYC).", "Our DFT code, r²SCAN DFPT Γ-point phonons, permittivity and Born charges with their ground state (10 atoms, 75 k-points, further k-points of its own for the field's response): 11 s on 16 vCPUs (AMD EPYC).", "pydefect, finite-size charge corrections, 26 runs: 1 to 3 s each on 4 vCPUs, summing to 60 s.", "Its runs, timed or not, include those on the perfect crystal, and the semilocal search for the defect's structures."]}}